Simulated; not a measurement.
{"formula": "CsRhMo2O8", "space_group": "C2/m", "property": "refractive index and optical absorption", "method": {"name": "r²SCAN by independent particles, moved to HSE06's gap, without excitons, local fields, phonons or spin–orbit coupling", "program": "dft", "known_error": "In our tests on 54 crystals with direct gaps over 1.2 eV, it missed the refractive index measured below the gap by 3% on average, while Abbe numbers were about a quarter too high, and absorption near the edge was often only half the measured."}, "notes": ["If this gap lies between the filled and the empty d levels of Rh, excitations within that shell can absorb light far below it.", "The onsets share the error of HSE06's gap. In our tests on 13 compounds of Ru, Rh or Os without moments, to which it gave under 2.3 eV, HSE06's gap was always wider than the measured one, by 0.35 eV on average.", "Coordinates of k are in the reciprocal axes of the conventional cell.", "The remaining notes are on the crystal's structure and ground state.", "In our tests on compounds of Rh, Ir, Pd, Pt or Au with oxygen or a halogen, the gap in r²SCAN was typically 30 to 50% narrower than HSE06's, which may itself be too wide."], "structure": {"cell": {"a": 9.033, "b": 5.759, "c": 8.523, "beta": 95.17}, "sites": [["Cs", "2a", 0, 0, 0], ["Rh", "2c", 0, 0, 0.5], ["Mo", "4i", 0.3737, 0, 0.6845], ["O", "4i", 0.2187, 0, 0.5422], ["O", "4i", 0.3229, 0, 0.8748], ["O", "8j", 0.0139, 0.2458, 0.3353]], "relaxed_in": "r²SCAN", "starting_structure": "a guess, made by putting other elements into another crystal's structure, and relaxing or resizing it with learned potentials"}, "values": {"refractive_index_at_long_wavelengths": 2.01, "electronic_permittivity": 4.03, "refractive_index_at_589_nm": 2.09, "refractive_index_at_589_nm_by_polarisation": {"at 5° from c": 2.01, "along b": 2.1, "nearly perpendicular to the bc plane": 2.16}, "birefringence_at_long_wavelengths": 0.093, "birefringence_at_589_nm": 0.153, "abbe_number": 14, "onset_of_direct_absorption_at_1_per_μm_eV": 3.17, "onset_above_band_gap_eV": 0.15, "onset_of_direct_absorption_at_10_per_μm_eV": 3.78, "direct_absorption_at_589_nm_per_μm": 0, "efficiency_of_an_ideal_solar_cell_0.5_μm_thick_by_direct_absorption_percent": 2.8}, "ground_state": {"method": "r²SCAN", "program": "dft", "energy_above_hull_meV_per_atom": 0, "magnetic_order": "none"}, "notes_on_the_results": {"notes": ["Every transition is moved up by 1.34 eV, which makes the least direct gap 3.17 eV, as in HSE06. The band gap in HSE06 is 3.02 eV, and without phonons nothing is absorbed between the two.", "The transition across r²SCAN's least direct gap, at a point near k = (0.5, 0, 0.17), is weak: its Kane energy 2|p|²/m is 0.49 eV, as a mean over polarisations. No transition at that point up to 3.0 eV higher has a mean Kane energy of 1 eV.", "Some polarisation reaches 1 per μm at 3.17 eV, and at 3.79 eV all of them do, a spread of 0.62 eV. The first polarisation lies perpendicular to the bc plane and the last along c, 87° apart.", "Up to 10 eV, the mean ε₂, smoothed by 0.1 eV, has peaks of 1.5 at 3.9 eV, 3.4 at 4.8 eV, 6.5 at 6.7 eV and 3.7 at 9.0 eV.", "Sunlight (AM1.5G) offers 1.8 mA/cm² above the band gap of 3.02 eV, of which a film 500 nm thick on a mirror, with no reflection at its front, absorbs 1.1 by direct transitions. With only the radiative loss of a perfect absorber with that gap, a film's efficiency would be 2.8%."]}, "run_times": {"this_property": ["HSE06 single point with band energies (12 atoms, 48 k-points, bands at 7 k-points): 25 s on 16 vCPUs (Intel Xeon).", "r²SCAN single point with independent-particle optics (12 atoms, 84 k-points, 42-point k-mesh for the optics, 110 bands, k·p interpolation between the k-points): 1.7 min on 4 vCPUs (Intel Xeon).", "r²SCAN single point with independent-particle optics (12 atoms, 84 k-points, 1 k-point for the optics, 35 empty bands): 30 s on 4 vCPUs (Intel Xeon).", "Together these used 16 vCPU-minutes."]}}